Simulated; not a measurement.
{"formula": "LaCuO3", "space_group": "Pnma", "property": "relaxed structure and formation energy", "method": {"name": "r²SCAN", "program": "dft", "known_error": "On oxides and halides in our tests, it missed measured formation enthalpies by 0.07 eV per atom and volumes by 1% on average. Its competing phases and elements may have used any of our builds. Put on one zero, their energies agreed within 0.13 meV per atom in nine of ten, but about one magnetic run in fifty ended in another state."}, "notes": ["The hull is built from a list of measured and predicted phases of these elements, in the same method. Most of those were relaxed by a learned potential and then loosely by DFT, which in a few left the potential's cell as it was.", "In our tests the cohesive energies of 22 transition metals missed by 0.4 eV per atom on average, and a compound carries its elements' errors in proportion.", "A label such as O1 counts that element's sites, in the structure's order.", "The measured crystal that matches it was made under high pressure, and may be only metastable at normal pressure.", "The formation energy is relative to double hcp La, fcc Cu and O₂ molecules.", "r²SCAN can choose the wrong magnetic order, or give one to a crystal that really has none."], "caution": "Some of these results are doubtful; see the notes after them.", "structure": {"cell": {"a": 5.426, "b": 7.676, "c": 5.514}, "sites": [["La", "4c", 0.0045, 0.25, 0.4967], ["Cu", "4a", 0, 0, 0], ["O", "4c", 0.4988, 0.25, 0.5623], ["O", "8d", 0.2451, 0.5335, 0.7452]], "relaxed_in": "r²SCAN", "before_relaxation": {"source": "a calculated one from the Alexandria database", "space_group": "Pnma", "cell": {"a": 5.467, "b": 7.824, "c": 5.536}, "sites": [["La", "4c", 0.0248, 0.25, 0.4947], ["Cu", "4a", 0, 0, 0], ["O", "4c", 0.4936, 0.25, 0.5665], ["O", "8d", 0.2264, 0.5371, 0.7276]]}}, "values": {"formation_energy_eV_per_atom": -2.266, "energy_above_hull_meV_per_atom": 0, "cohesive_energy_eV_per_atom": 5.54, "band_gap_eV": 0.35, "gap_is_direct": false, "least_direct_gap_eV": 0.88, "density_g_per_cm3": 7.24, "volume_Å3_per_atom": 11.48, "magnetic_order": "antiferromagnetic", "kind_of_order_is_decided_in_this_method": true, "net_moment_μB_per_formula_unit": 0.0, "dimensions_of_bonding": 3, "is_polar": false, "nearest_neighbours_Å": {"Cu–O": 1.95, "La–O": 2.43}, "neighbours": {"La": "11 O at 2.43 to 2.96 Å [1 more O at 3.08 Å]", "Cu": "6 O at 1.95 Å [CuO₆ octahedron]", "O1": "2 Cu at 1.95 Å (160° apart) and 3 La (1 at 2.43, 1 at 2.71 and 1 at 2.77 Å)", "O2": "2 Cu at 1.95 Å (165° apart) and 4 La (2 at 2.53 to 2.56 and 2 at 2.88 to 2.96 Å)"}, "shortest_distances_of_other_pairs_Å": {"La–Cu": 3.3, "Cu–Cu": 3.84, "La–La": 3.84}, "lowest_mixture_of_other_formulas": [{"formula": "LaCu2O4", "space_group": "C2/c", "share_of_atoms": 0.7, "formation_energy_eV_per_atom": -1.852, "structure_is_from": "the Materials Project"}, {"formula": "La2O2(O2)", "space_group": "C2/m", "share_of_atoms": 0.3, "formation_energy_eV_per_atom": -3.141, "structure_is_by_analogy": true}], "energy_above_that_mixture_meV_per_atom": -27}, "measured": ["Measured at an unlisted temperature, in space group R-3c: a = 5.499 Å and c = 13.217 Å (Zhou et al., Physical Review B, 2014; COD 1551940). That crystal was made under high pressure. The relaxed volume is 0.5% smaller. The relaxed crystal is less symmetric than the measured one: its cell's shape differs by strains of up to 1.2%, and its atoms are displaced by up to 0.22 Å. The measured crystal has half as many atoms in its primitive cell.", "Measured on LaCuO3 (P4/mmm): volume 11.59 Å³/atom (diffraction)."], "notes_on_the_results": {"notes": ["DFT reaches this structure both by itself and after a learned potential has taken the relaxation's first steps. No distortion of lower symmetry was looked for, except any that an order of spins or orbitals brings, so the crystal may be unstable against one.", "Through its 11 O, La shares faces with 4 La and 6 Cu, edges with 2 La and 2 Cu, and corners with 10 La. Through its 6 O, Cu shares faces with 6 La, edges with 2 La, and corners with 6 Cu (Cu–O–Cu 160 to 165°).", "Another structure of this formula, a measured one (COD 1551940) in space group R-3c, is level with the crystal, and has nearly the same volume.", "The band gap is indirect, from the zone-boundary point k = (0, 0.5, 0.5) to Γ. The least direct gap lies at the zone-boundary point k = (0, 0.5, 0.5). Here k is in the reciprocal axes of the conventional cell.", "Without a U, the gap in r²SCAN of a compound with moments on an open d shell can be several times too narrow."]}, "run_times": {"relaxation_and_ground_state": ["The learned potential PET-MAD, first guess at the structure, which DFT may not use (20 atoms): 14 s on 4 vCPUs (AMD EPYC).", "r²SCAN single point, 11 runs (20 atoms): from 14 s (90 k-points, light settings) to 27 s (90 k-points, spin-polarised, light settings) on 4 vCPUs (AMD EPYC), summing to 3.3 min.", "r²SCAN single point, 15 runs (spin-polarised, light settings): from 9 s (20 atoms, 90 k-points) to 38 s (40 atoms, 45 k-points) on 16 vCPUs (AMD EPYC), summing to 6.6 min.", "r²SCAN relaxation, 8 runs (20 atoms): from 14 s (200 k-points, 4 steps) to 51 s (200 k-points, spin-polarised, 9 steps) on 16 vCPUs (AMD EPYC), summing to 3.7 min.", "r²SCAN single point (20 atoms, 90 k-points, spin-polarised, light settings): 36 s on 16 vCPUs (AMD EPYC).", "r²SCAN single point with band energies, 5 runs (20 atoms, 200 k-points, spin-polarised): from 20 s (bands at 30 k-points) to 48 s (bands at 181 k-points) on 16 vCPUs (AMD EPYC), summing to 2.5 min.", "Together these used 3.8 vCPU-hours."]}}